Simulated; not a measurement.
{"formula": "Hf6Co16Si7", "space_group": "Fm-3m", "property": "shifts of the vibrations at Γ with pressure", "method": {"name": "harmonic modes at Γ, from force constants by displacements in r²SCAN, in cells with 2% less and more volume, with the shape and atoms relaxed, in the same magnetic order", "program": "The DFT code, with our own scripts for the modes and their slopes", "known_error": "In our only test on a metal, Sb, the slope was nearly twice the measured one, while in 14 insulators without moments, half of 62 measured slopes, all under 10 cm⁻¹ per GPa, were met within 0.4."}, "notes": ["A Grüneisen parameter is −d ln ν/d ln V, and a slope is that times the frequency over the bulk modulus, both at zero pressure and 0 K.", "In our tests, two codes' Grüneisen parameters differed by up to 0.15 for lines above 170 cm⁻¹, and mostly by up to 0.4 for those from 90 to 150, and none under 90 was compared. For a line near 90 cm⁻¹ that pressure softens fast, they were −5.9 and −4.4.", "In our tests on 20 non-magnetic metals in r²SCAN, 1.5 times the k-points along each axis changed the highest line's Grüneisen parameter by 3% or less in 18, and by 10 and 14% in the other two.", "The k-points can move a metal's low modes far: in our tests a denser mesh raised one by half in one metal, and made a large imaginary one real in another.", "The values leave out spin–orbit coupling.", "The remaining notes are on the crystal's structure and ground state.", "r²SCAN can give a metal moments that are too large, or that the real one lacks, and can choose the wrong order."], "caution": "Some of these results are doubtful; see the notes after them.", "structure": {"cell": {"a": 11.3}, "sites": [["Hf", "24e", 0.293, 0, 0], ["Co", "32f", 0.1197, 0.1197, 0.1197], ["Co", "32f", 0.3272, 0.3272, 0.3272], ["Si", "4a", 0, 0, 0], ["Si", "24d", 0, 0.25, 0.25]], "relaxed_in": "r²SCAN", "starting_structure": "a calculated one from the Materials Project"}, "values": {"highest_mode_slope_cm-1_per_GPa": 3.9, "highest_mode_gruneisen_parameter": 1.74, "least_gruneisen_parameter_of_modes_from_50_cm-1": 1.3, "modes": [{"frequency_cm-1": 89, "symmetry": "Eg", "allowed_in": "Raman", "gruneisen_parameter": 1.3, "slope_cm-1_per_GPa": 0.6, "kinetic_energy_and_motion": "Hf 95%"}, {"frequency_cm-1": 118, "symmetry": "T1u", "allowed_in": "infrared", "gruneisen_parameter": 1.9, "slope_cm-1_per_GPa": 1.1, "kinetic_energy_and_motion": "Hf 87%"}, {"frequency_cm-1": 118, "symmetry": "T2u", "allowed_in": "neither Raman nor infrared", "gruneisen_parameter": 1.8, "slope_cm-1_per_GPa": 1.0, "kinetic_energy_and_motion": "Hf 93%"}, {"frequency_cm-1": 122, "symmetry": "T1g", "allowed_in": "neither Raman nor infrared", "gruneisen_parameter": 1.6, "slope_cm-1_per_GPa": 0.9, "kinetic_energy_and_motion": "Hf 94%"}, {"frequency_cm-1": 140, "symmetry": "A1g", "allowed_in": "Raman", "gruneisen_parameter": 2.4, "slope_cm-1_per_GPa": 1.7, "kinetic_energy_and_motion": "Hf 100%"}, {"frequency_cm-1": 142, "symmetry": "T2g", "allowed_in": "Raman", "gruneisen_parameter": 1.9, "slope_cm-1_per_GPa": 1.3, "kinetic_energy_and_motion": "Hf 96%"}, {"frequency_cm-1": 144, "symmetry": "T1u", "allowed_in": "infrared", "gruneisen_parameter": 1.9, "slope_cm-1_per_GPa": 1.3, "kinetic_energy_and_motion": "Hf 53%, Co 41%"}, {"frequency_cm-1": 182, "symmetry": "T1g", "allowed_in": "neither Raman nor infrared", "gruneisen_parameter": 1.54, "slope_cm-1_per_GPa": 1.4, "kinetic_energy_and_motion": "Co 95%"}, {"frequency_cm-1": 186, "symmetry": "Eu", "allowed_in": "neither Raman nor infrared", "gruneisen_parameter": 1.44, "slope_cm-1_per_GPa": 1.3, "kinetic_energy_and_motion": "Co 98%"}, {"frequency_cm-1": 189, "symmetry": "T2g", "allowed_in": "Raman", "gruneisen_parameter": 1.97, "slope_cm-1_per_GPa": 1.8, "kinetic_energy_and_motion": "Co 98%"}, {"frequency_cm-1": 193, "symmetry": "T1u", "allowed_in": "infrared", "gruneisen_parameter": 1.48, "slope_cm-1_per_GPa": 1.4, "kinetic_energy_and_motion": "Co 91%"}, {"frequency_cm-1": 197, "symmetry": "T2u", "allowed_in": "neither Raman nor infrared", "gruneisen_parameter": 1.45, "slope_cm-1_per_GPa": 1.4, "kinetic_energy_and_motion": "Co 83%, Si 15%"}, {"frequency_cm-1": 210, "symmetry": "T2g", "allowed_in": "Raman", "gruneisen_parameter": 1.69, "slope_cm-1_per_GPa": 1.7, "kinetic_energy_and_motion": "Co 99%"}, {"frequency_cm-1": 212, "symmetry": "Eu", "allowed_in": "neither Raman nor infrared", "gruneisen_parameter": 1.35, "slope_cm-1_per_GPa": 1.4, "kinetic_energy_and_motion": "Co 78%, Si 22%"}, {"frequency_cm-1": 221, "symmetry": "Eg", "allowed_in": "Raman", "gruneisen_parameter": 1.72, "slope_cm-1_per_GPa": 1.8, "kinetic_energy_and_motion": "Co 95%"}, {"frequency_cm-1": 225, "symmetry": "T1u", "allowed_in": "infrared", "gruneisen_parameter": 1.45, "slope_cm-1_per_GPa": 1.6, "kinetic_energy_and_motion": "Co 82%, Si 16%"}, {"frequency_cm-1": 233, "symmetry": "T2g", "allowed_in": "Raman", "gruneisen_parameter": 1.79, "slope_cm-1_per_GPa": 2.0, "kinetic_energy_and_motion": "Co 99%"}, {"frequency_cm-1": 238, "symmetry": "T2u", "allowed_in": "neither Raman nor infrared", "gruneisen_parameter": 1.35, "slope_cm-1_per_GPa": 1.6, "kinetic_energy_and_motion": "Co 75%, Si 23%"}, {"frequency_cm-1": 249, "symmetry": "T1u", "allowed_in": "infrared", "gruneisen_parameter": 1.41, "slope_cm-1_per_GPa": 1.7, "kinetic_energy_and_motion": "Co 67%, Si 33%"}, {"frequency_cm-1": 250, "symmetry": "T1g", "allowed_in": "neither Raman nor infrared", "gruneisen_parameter": 1.79, "slope_cm-1_per_GPa": 2.2, "kinetic_energy_and_motion": "Co 99%"}, {"frequency_cm-1": 255, "symmetry": "A2u", "allowed_in": "neither Raman nor infrared", "gruneisen_parameter": 1.47, "slope_cm-1_per_GPa": 1.8, "kinetic_energy_and_motion": "Co 99%"}, {"frequency_cm-1": 294, "symmetry": "A2u", "allowed_in": "neither Raman nor infrared", "gruneisen_parameter": 1.54, "slope_cm-1_per_GPa": 2.2, "kinetic_energy_and_motion": "Co 100%"}, {"frequency_cm-1": 294, "symmetry": "A1g", "allowed_in": "Raman", "gruneisen_parameter": 1.52, "slope_cm-1_per_GPa": 2.2, "kinetic_energy_and_motion": "Co 100%"}, {"frequency_cm-1": 301, "symmetry": "T2u", "allowed_in": "neither Raman nor infrared", "gruneisen_parameter": 1.92, "slope_cm-1_per_GPa": 2.8, "kinetic_energy_and_motion": "Si 78%, Co 20%; stretches Co–Si"}, {"frequency_cm-1": 305, "symmetry": "Eg", "allowed_in": "Raman", "gruneisen_parameter": 1.61, "slope_cm-1_per_GPa": 2.4, "kinetic_energy_and_motion": "Co 100%"}, {"frequency_cm-1": 305, "symmetry": "T1u", "allowed_in": "infrared", "gruneisen_parameter": 1.82, "slope_cm-1_per_GPa": 2.7, "kinetic_energy_and_motion": "Si 89%; stretches Co–Si"}, {"frequency_cm-1": 310, "symmetry": "T2g", "allowed_in": "Raman", "gruneisen_parameter": 1.55, "slope_cm-1_per_GPa": 2.3, "kinetic_energy_and_motion": "Co 100%"}, {"frequency_cm-1": 311, "symmetry": "A1g", "allowed_in": "Raman", "gruneisen_parameter": 1.4, "slope_cm-1_per_GPa": 2.1, "kinetic_energy_and_motion": "Co 100%"}, {"frequency_cm-1": 360, "symmetry": "T1u", "allowed_in": "infrared", "gruneisen_parameter": 1.7, "slope_cm-1_per_GPa": 3.0, "kinetic_energy_and_motion": "Si 91%; stretches Co–Si"}, {"frequency_cm-1": 367, "symmetry": "T1u", "allowed_in": "infrared", "gruneisen_parameter": 2.07, "slope_cm-1_per_GPa": 3.7, "kinetic_energy_and_motion": "Si 69%, Co 30%; stretches Co–Si"}, {"frequency_cm-1": 374, "symmetry": "T2u", "allowed_in": "neither Raman nor infrared", "gruneisen_parameter": 1.71, "slope_cm-1_per_GPa": 3.1, "kinetic_energy_and_motion": "Si 79%, Co 19%; stretches Co–Si"}, {"frequency_cm-1": 419, "symmetry": "A2u", "allowed_in": "neither Raman nor infrared", "gruneisen_parameter": 1.84, "slope_cm-1_per_GPa": 3.7, "kinetic_energy_and_motion": "Si 99%; stretches Co–Si"}, {"frequency_cm-1": 447, "symmetry": "T1u", "allowed_in": "infrared", "gruneisen_parameter": 1.79, "slope_cm-1_per_GPa": 3.9, "kinetic_energy_and_motion": "Si 76%, Co 24%; stretches Co–Si"}, {"frequency_cm-1": 457, "symmetry": "Eu", "allowed_in": "neither Raman nor infrared", "gruneisen_parameter": 1.74, "slope_cm-1_per_GPa": 3.9, "kinetic_energy_and_motion": "Si 76%, Co 24%; stretches Co–Si"}], "bulk_modulus_GPa": 206}, "ground_state": {"method": "r²SCAN", "program": "dft", "energy_above_hull_meV_per_atom": 0, "magnetic_order": "antiferromagnetic"}, "notes_on_the_results": {"notes": ["If it's really a metal, free electrons largely hide the infrared lines.", "A separate calculation of its harmonic spectrum, by frozen waves, found no imaginary mode at its own wavevectors."]}, "run_times": {"this_property": ["r²SCAN relaxation in a fixed cell, 3 runs (29 atoms, 7×7×7 k-mesh, spin-polarised): from 71 s (1 step) to 2.7 min (4 steps) on 16 vCPUs (AMD EPYC), summing to 6.2 min.", "r²SCAN finite-difference Γ-point phonons with their ground state, 3 runs (29 atoms, 7×7×7 k-mesh, spin-polarised): 3.0 to 3.2 h each on 16 vCPUs (Intel Xeon), summing to 9.4 h.", "Together these used 151 vCPU-hours."]}}